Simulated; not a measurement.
{"formula": "Ca5MnPb3", "space_group": "P6_3/mcm", "property": "altermagnetism and spin splitting", "method": {"name": "r²SCAN", "program": "dft", "known_error": "Its classing of a given order agreed with a second analysis for all 137 antiferromagnets in our tests, and r²SCAN overstated the largest splitting by 40% in the one metal that we set against photoemission (Yang et al., arXiv:2405.12575)."}, "notes": ["These values belong to the calculated collinear order, which may well not be the real one, and another order would have others.", "The remaining notes are on the crystal's structure and ground state.", "r²SCAN can give a metal moments that are too large, or that the real one lacks, and can choose the wrong order."], "values": {"is_altermagnet": true, "largest_spin_moment_within_a_sphere_μB": 4.74, "wave_type": "g", "mean_splitting_in_the_top_1_eV_of_filled_states_eV": 0.079, "mean_splitting_in_the_bottom_1_eV_of_empty_states_eV": 0.085, "largest_splitting_in_those_filled_states_eV": 0.611, "largest_spin_polarisation_of_a_current_percent": 0, "is_clearly_below_other_sorts_of_order": false, "best_other_order_less_best_altermagnet_meV_per_magnetic_atom": 2.9}, "structure": {"cell": {"a": 9.403, "c": 6.919}, "sites": [["Ca", "4d", "1/3", "2/3", 0], ["Ca", "6g", 0.3001, 0, 0.25], ["Mn", "2b", 0, 0, 0], ["Pb", "6g", 0.6441, 0, 0.25]], "relaxed_in": "r²SCAN", "starting_structure": "a calculated one from the Materials Project"}, "ground_state": {"method": "r²SCAN", "program": "dft", "energy_above_hull_meV_per_atom": 125, "magnetic_order": "antiferromagnetic"}, "notes_on_the_results": {"notes": ["In the calculated order, spins are opposed in all of the Mn–Mn pairs at 3.46 Å. The real crystal's pattern can be another.", "It is an altermagnet, of g-wave type. No translation or inversion takes one spin's atoms to the other's, but a sixfold screw rotation does. So the two spins' bands are split, with a sign that changes across four surfaces through Γ. Of the orders that were searched, the best that isn't an altermagnet lies within 4 meV per Mn of it, which is too close to rank. That compares the best order of each sort on the structure and k-points of the search's rougher runs, and so leaves out what each gains by relaxing. The two oppose about the same shares of the near pairs of spins, so a list of orders by those shares may show them as one. An order that alternates from cell to cell is no altermagnet. For each of the 3 distinct ways to double the cell, the one that is most like this order was also run, with no atom moved from this order's own relaxed structure. The lowest of those, which alternates across the (100) planes, lies 10 meV per Mn higher. The energy that is given for the best other order counts the lowest of the doubled cells too.", "The splittings leave out spin–orbit coupling, and are between each band and the same band of the other spin at its k-point. A mean splitting is over a mesh of 251 k-points that is skewed to keep off the planes where symmetry allows no splitting. The largest splitting found in the top 1 eV of the filled states is 0.61 eV, between −0.23 and +0.38 eV from the Fermi level, at a point near k = (0.35, 0.26, 0.4). Bands are paired in order of energy, which understates a splitting where they cross. By its symmetry, a current is unpolarised in every direction. Here k is in the reciprocal axes of the conventional cell."]}, "run_times": {"this_property": ["r²SCAN single point with band energies (18 atoms, 189 k-points, bands at 125 k-points, spin-polarised): 60 s on 16 vCPUs (AMD EPYC).", "r²SCAN single point, 4 runs (spin-polarised): from 20 s to 42 s (both of those: 36 atoms, 48 k-points) on 16 vCPUs (AMD EPYC), summing to 2.1 min.", "Together these used 49 vCPU-minutes."]}}